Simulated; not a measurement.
{"material": "amorphous Sb₁₉Ga₁₅Se₃₇Te₂₉", "family": "chalcogenide glasses", "design": {"Ge": 0, "As": 0, "Sb": 19, "Si": 0, "Ga": 15, "chalcogens": {"Se": 56, "Te": 44}}, "nominal_atomic_percent": {"Sb": 19, "Ga": 15, "Se": 36.96, "Te": 29.04}, "method": "One small cell of this glass, which a learned potential quenched from the melt. r²SCAN-D3 in the DFT code relaxed the atoms without spin, in a cell whose volume the potential had set, and HSE06 was run on the result. A gap lies between a cell's highest filled and lowest empty levels at Γ. The gap without tail states leaves about four orbitals per hundred atoms out of each band. The formation energy is from the elements' crystals, with no correction. The quench is many orders of magnitude faster than any real melt's, and the glass has no hydrogen or pores, so a deposited film may be denser or lighter. This composition may crystallise or unmix when it is really melted. In tests r²SCAN-D3 lowered the potential's resting cells by 20 to 75 meV/atom, so the potential's structures are approximate. No glass with Sb and without Ge was compared with measurements. In such selenides this potential has given Sb four Se at 2.72 Å, where measured Ge–Ga–Sb–Se glasses have three at 2.58 Å, so this network may be its artefact.", "check_against_measurements": "None of these values has been checked against measurements.", "atoms_in_the_cell": {"Ga": 11, "Sb": 15, "Se": 29, "Te": 23}, "shows_crystalline_order": false, "formation_energy_ev_per_atom": -0.225, "relaxation": {"converged": true, "steps": 18, "energy_change_ev": -2.718, "largest_force_left_ev_per_angstrom": 0.046}, "structure_from_the_learned_potential": {"cubic_cell_side_angstrom": 13.467, "positions_angstrom": {"Ga": [[4.648, 8.482, 2.103], [5.23, 2.541, 3.119], [12.732, 1.092, 5.074], [8.785, 1.768, 4.408], [4.29, 5.448, 0.567], [10.529, 3.432, 7.054], [3.395, 5.801, 4.162], [12.913, 10.094, 9.857], [10.651, 13.0, 3.29], [4.598, 5.086, 10.399], [2.311, 10.629, 4.486]], "Sb": [[5.712, 4.141, 6.522], [0.803, 13.383, 10.824], [12.075, 5.501, 1.745], [10.945, 13.025, 7.767], [9.457, 0.61, 0.182], [3.138, 12.379, 1.204], [8.818, 10.344, 10.579], [8.372, 5.227, 12.132], [2.654, 1.365, 6.461], [7.334, 10.956, 6.579], [7.918, 2.282, 9.853], [2.83, 10.817, 8.822], [12.189, 3.367, 11.851], [11.201, 8.721, 13.458], [5.884, 13.389, 12.304]], "Se": [[6.51, 6.488, 10.678], [3.396, 4.029, 2.444], [5.283, 7.215, 4.053], [9.535, 7.937, 11.596], [11.799, 12.255, 5.342], [3.075, 6.816, 9.509], [5.312, 0.639, 1.634], [3.694, 4.009, 12.275], [4.405, 11.249, 12.702], [7.251, 2.751, 12.355], [11.011, 4.983, 5.286], [11.257, 12.409, 1.104], [3.104, 7.507, 0.618], [3.178, 13.183, 9.833], [4.324, 10.665, 3.063], [0.365, 11.221, 3.229], [5.133, 1.736, 5.462], [8.704, 1.859, 6.786], [5.266, 3.169, 8.933], [13.343, 11.965, 8.322], [11.265, 11.053, 11.369], [1.453, 1.405, 4.198], [1.977, 1.021, 13.053], [10.321, 3.949, 0.486], [11.086, 1.976, 3.484], [7.92, 12.007, 13.212], [3.223, 4.765, 6.319], [10.353, 7.398, 2.159], [12.46, 1.933, 7.344]], "Te": [[0.868, 10.482, 0.789], [8.046, 12.827, 3.558], [8.149, 6.4, 7.991], [0.733, 5.901, 9.219], [0.007, 2.201, 0.694], [12.308, 7.93, 8.531], [5.38, 9.741, 9.703], [1.565, 9.696, 11.294], [6.91, 13.097, 9.543], [6.797, 8.825, 0.619], [7.552, 3.672, 3.239], [0.995, 2.651, 10.04], [13.065, 6.632, 12.819], [9.2, 6.77, 5.4], [8.273, 9.937, 4.143], [10.654, 1.023, 11.005], [1.102, 7.051, 3.868], [3.681, 12.17, 6.208], [5.761, 8.637, 7.206], [1.73, 8.608, 6.018], [9.711, 10.044, 7.842], [6.914, 6.068, 1.033], [10.211, 4.795, 9.298]]}}, "structure_relaxed_by_dft": {"cubic_cell_side_angstrom": 13.467, "positions_angstrom": {"Ga": [[4.957, 8.5, 2.292], [5.088, 2.385, 3.164], [12.558, 1.05, 5.022], [8.635, 1.484, 4.494], [4.608, 5.337, 0.626], [10.337, 3.65, 6.78], [3.48, 5.673, 4.214], [12.825, 10.464, 9.868], [10.557, 12.704, 3.258], [4.554, 5.22, 10.362], [2.206, 10.617, 4.62]], "Sb": [[5.567, 4.08, 6.639], [0.927, 0.322, 11.144], [12.201, 5.435, 1.865], [10.844, 12.984, 7.739], [9.745, 0.635, 0.135], [3.242, 12.339, 1.419], [8.81, 9.932, 10.651], [8.51, 5.148, 12.078], [2.461, 1.499, 6.408], [7.191, 10.441, 6.343], [7.982, 2.245, 9.974], [2.78, 11.046, 9.011], [12.228, 3.708, 11.616], [11.756, 8.625, 13.234], [5.85, 0.02, 12.271]], "Se": [[6.63, 6.529, 10.584], [3.477, 4.009, 2.433], [5.448, 7.054, 4.215], [10.026, 7.694, 11.349], [11.87, 12.142, 5.305], [3.099, 7.099, 9.711], [5.273, 0.463, 1.797], [3.817, 4.079, 12.29], [4.542, 11.254, 12.91], [7.363, 2.722, 12.497], [10.831, 5.238, 4.997], [11.249, 12.096, 1.059], [3.309, 7.352, 0.972], [3.207, 13.448, 9.906], [4.33, 10.567, 3.354], [0.308, 11.081, 3.208], [4.952, 1.645, 5.526], [8.381, 2.26, 6.756], [5.035, 3.233, 9.01], [13.272, 12.333, 8.365], [10.936, 11.251, 11.125], [1.28, 1.413, 4.129], [1.936, 1.267, 13.389], [10.438, 4.017, 0.661], [10.879, 1.722, 3.442], [7.969, 12.294, 13.24], [3.025, 4.792, 6.37], [10.858, 7.695, 1.998], [12.164, 2.041, 7.178]], "Te": [[1.04, 9.796, 1.127], [8.03, 12.491, 3.823], [7.799, 6.369, 7.997], [0.717, 6.215, 9.384], [13.078, 2.347, 0.529], [12.817, 8.33, 8.178], [5.324, 9.919, 9.5], [1.328, 10.266, 11.565], [6.891, 13.137, 9.573], [6.92, 8.786, 0.589], [7.506, 3.264, 3.021], [0.97, 2.952, 9.982], [0.06, 6.364, 12.942], [8.471, 6.271, 4.758], [8.696, 9.147, 4.349], [10.696, 1.23, 10.837], [1.553, 7.272, 3.336], [3.463, 12.184, 6.352], [5.275, 8.404, 7.112], [1.533, 8.391, 5.946], [9.553, 9.916, 7.881], [7.246, 6.071, 1.07], [10.249, 5.242, 8.853]]}}, "run_times": ["a learned potential's quench at 0.5 K/ps in LAMMPS, 4 melts to a run, 4 runs (399 to 400 atoms): 4,772 to 7,339 s each on 4 vCPUs (AMD EPYC).", "a learned potential's quench of 6 small cells in LAMMPS (82 atoms): 211 s on 4 vCPUs (Intel Xeon).", "r²SCAN-D3 relaxation, 6 runs (78 to 82 atoms): 267 to 530 s each on 16 vCPUs (AMD EPYC, Intel Xeon).", "r²SCAN-D3 single point, 6 runs (78 to 82 atoms): 10 to 25 s each on 16 vCPUs (AMD EPYC, Intel Xeon).", "HSE06 single point, 6 runs (78 to 82 atoms): 27 to 54 s each on 16 vCPUs (AMD EPYC, Intel Xeon)."]}